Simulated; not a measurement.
{"formula": "Ba4GaI2Br", "space_group": "P2/m", "property": "Bader charges", "method": {"name": "r²SCAN+rVV10, with Bader's analysis of the density", "program": "our DFT code", "known_error": "In our tests on over 100 crystals, our DFT code's and VASP's mean charges of an element differed by 0.01 e in the median, and by about 0.3 e at most, in perchlorates, where our DFT code's match a calculation with all the electrons."}, "notes": ["A Bader charge is not an oxidation state: in a salt it's usually smaller, and in an alloy it also counts how the atoms share the space.", "Our own script averages the atoms' charges, and gives any maximum of the density on a bond between two like atoms of a non-metal or metalloid to those atoms.", "Electrons between the atoms, as in an electride, count as an atom's unless the density has a maximum there.", "The values leave out spin–orbit coupling."], "values": {"mean_charges_e": {"Ba": 1.2, "Ga": -2.01, "I": -0.93, "Br": -0.95}, "mean_basin_volumes_Å3": {"Ba": 32.4, "Ga": 52.7, "I": 53.2, "Br": 40.8}}, "structure": {"cell": {"a": 8.4, "b": 4.686, "c": 8.786, "beta": 107.71}, "sites": [["Ba", "2m", 0.2463, 0, 0.7764], ["Ba", "2n", 0.2336, 0.5, 0.2241], ["Ga", "1a", 0, 0, 0], ["I", "1f", 0, 0.5, 0.5], ["I", "1g", 0.5, 0, 0.5], ["Br", "1e", 0.5, 0.5, 0]], "relaxed_in": "r²SCAN+rVV10", "starting_structure": "a calculated one from the Alexandria database"}, "ground_state": {"method": "r²SCAN+rVV10", "program": "our DFT code", "energy_above_hull_meV_per_atom": 17, "magnetic_order": "none"}, "run_times": {"this_property": ["Our DFT code, r²SCAN+rVV10 single point with Bader charges (8 atoms, 280 k-points): 21 s on 16 vCPUs (Intel Xeon)."]}}